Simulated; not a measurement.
{"formula": "Tb3FeAlS7", "space_group": "P6_3", "property": "phonon spectrum", "method": {"name": "harmonic phonons by finite displacements in r²SCAN", "program": "Our DFT code for the forces and phonopy 4.13 for the interpolation, with our own scripts for the force constants and sums", "known_error": "In our tests of r²SCAN on magnetic insulators, mostly with a U, the highest optical frequency at Γ, without any longitudinal shift, was typically 1% from the measured one and at worst 35% (17 crystals), and the entropy, which lacks the spins' part, up to 22% too low (4)."}, "notes": ["The force constants are from frozen waves at 8 distinct wavevectors, on a superlattice that is at least 12 Å across.", "Its magnetic state has less symmetry than its space group, as has any distortion that comes with it, which can split modes, and where it makes two kinds of one named point, the softer is listed.", "The LO–TO splitting is from Born charges and ε∞ found by perturbation theory in our DFT code with PBEsol+U, on the crystal as relaxed in PBEsol+U, with a U of 3.5 eV on Fe, so the longitudinal modes and the highest frequency are less sure than the rest.", "The optical frequencies at Γ are without the shift of the longitudinal modes.", "The sums over the modes are given whether or not the crystal survives to each temperature, and leave out anharmonicity, thermal expansion and the spins' part.", "The sums also lack the part of the 4f electrons that are held in the core.", "An instability between the calculated wavevectors could be missed, as could a weak one to a uniform strain.", "The Debye temperature is that of a Debye spectrum with the same mean frequency, and can lie far from the usual one, which rests on the sound waves.", "The dispersion's lines are in the reciprocal axes of the conventional cell, and run from Γ up to the wave that doubles the primitive cell. A point with * is interpolated, which is least sure for the lowest branches, and can make a real mode imaginary. At ζ = 0 the longitudinal modes have their shift for that direction. The moments make some equivalent directions unlike. Each line is only one of those, and its indices don't say which.", "Our tests of these vibrations against measurement had no crystal with a partly filled 4f shell in the core.", "The remaining notes are on the crystal's structure and ground state.", "Tb is calculated as trivalent, with its 4f electrons held in the core, so their moment and levels are left out. Its PAW file is pslibrary's, regenerated with an added f projector that was set by agreement with VASP.", "r²SCAN can choose the wrong magnetic order, or give one to a crystal that really has none."], "caution": "The crystal's structure or ground state is in some doubt; see the notes after the results.", "structure": {"cell": {"a": 9.633, "c": 6.147}, "sites": [["Tb", "6c", 0.1542, 0.3776, 0], ["Fe", "2a", 0, 0, 0.1731], ["Al", "2b", "1/3", "2/3", 0.5761], ["S", "2b", "1/3", "2/3", 0.2133], ["S", "6c", 0.1018, 0.2374, 0.4138], ["S", "6c", 0.0914, 0.5698, 0.7296]], "relaxed_in": "r²SCAN", "starting_structure": "a calculated one from the Materials Project"}, "values": {"has_imaginary_modes": false, "highest_frequency_cm-1": 496, "optical_frequencies_at_gamma_cm-1": [48, 65, 71, 71, 75, 80, 83, 84, 86, 88, 89, 90, 95, 99, 100, 110, 128, 130, 135, 143, 144, 150, 151, 154, 167, 167, 173, 181, 182, 189, 195, 196, 200, 203, 206, 206, 209, 213, 226, 228, 230, 234, 237, 244, 245, 246, 248, 249, 262, 264, 264, 268, 271, 272, 279, 283, 288, 296, 297, 298, 304, 364, 367, 441, 442, 455, 457, 479, 484], "highest_longitudinal_frequency_at_gamma_cm-1": 495, "frequencies_at_zone_boundary_cm-1": {"M": [37, 45, 50, 52, 55, 64, 71, 72, 75, 78, 83, 88, 88, 91, 93, 93, 101, 105, 107, 112, 128, 138, 142, 146, 150, 153, 159, 167, 171, 179, 181, 185, 189, 191, 195, 198, 201, 204, 208, 216, 222, 225, 230, 234, 236, 238, 244, 246, 248, 248, 251, 256, 261, 267, 274, 276, 280, 284, 292, 294, 294, 298, 300, 304, 365, 366, 441, 453, 456, 460, 481, 482], "L": [52, 52, 58, 58, 64, 64, 68, 68, 73, 73, 84, 84, 88, 88, 92, 92, 102, 102, 111, 111, 134, 134, 140, 140, 151, 151, 155, 155, 186, 186, 192, 192, 198, 198, 203, 203, 205, 205, 213, 213, 219, 219, 224, 224, 231, 231, 236, 236, 246, 246, 255, 255, 264, 264, 270, 270, 280, 280, 289, 289, 295, 295, 304, 304, 372, 372, 448, 448, 450, 450, 492, 492], "A": [53, 53, 58, 58, 59, 59, 64, 64, 68, 68, 86, 86, 92, 92, 95, 95, 101, 101, 114, 114, 131, 131, 140, 140, 150, 150, 154, 154, 182, 182, 192, 192, 196, 196, 201, 201, 208, 208, 212, 212, 218, 218, 224, 224, 236, 236, 244, 244, 249, 249, 251, 251, 261, 261, 270, 270, 284, 284, 285, 285, 297, 297, 302, 302, 372, 372, 448, 448, 449, 449, 494, 494]}, "dispersion_cm-1": {"(ζ, 0, 0)": {"ζ = 0": [0, 0, 0, 48, 65, 71, 71, 75, 80, 83, 84, 86, 88, 90, 90, 95, 99, 100, 110, 128, 130, 135, 143, 150, 151, 154, 157, 167, 167, 174, 181, 182, 189, 195, 196, 200, 203, 206, 209, 213, 226, 226, 228, 234, 237, 242, 244, 245, 246, 248, 249, 262, 264, 266, 271, 272, 279, 283, 288, 293, 296, 297, 300, 304, 364, 367, 441, 455, 456, 457, 479, 484], "ζ = 1/4*": [22, 28, 42, 51, 63, 66, 71, 72, 73, 79, 83, 87, 89, 90, 92, 96, 98, 101, 111, 123, 129, 137, 142, 149, 152, 153, 158, 167, 169, 174, 181, 183, 192, 193, 196, 197, 203, 206, 207, 215, 222, 227, 230, 234, 237, 239, 244, 245, 247, 249, 250, 259, 262, 268, 271, 275, 280, 283, 291, 293, 295, 298, 300, 304, 364, 366, 441, 454, 456, 459, 480, 483], "ζ = 1/2": [37, 45, 50, 52, 55, 64, 71, 72, 75, 78, 83, 88, 88, 91, 93, 93, 101, 105, 107, 112, 128, 138, 142, 146, 150, 153, 159, 167, 171, 179, 181, 185, 189, 191, 195, 198, 201, 204, 208, 216, 222, 225, 230, 234, 236, 238, 244, 246, 248, 248, 251, 256, 261, 267, 274, 276, 280, 284, 292, 294, 294, 298, 300, 304, 365, 366, 441, 453, 456, 460, 481, 482]}, "(ζ, ζ, 0)": {"ζ = 0": [0, 0, 0, 48, 65, 71, 71, 75, 80, 83, 84, 86, 88, 89, 90, 95, 99, 100, 110, 128, 131, 135, 143, 150, 151, 154, 156, 167, 167, 175, 181, 182, 189, 195, 196, 201, 203, 206, 209, 213, 225, 226, 228, 234, 237, 241, 244, 245, 246, 248, 249, 262, 264, 266, 270, 272, 279, 283, 288, 294, 296, 297, 300, 304, 364, 367, 441, 455, 456, 457, 479, 484], "ζ = 1/3*": [45, 46, 50, 56, 59, 61, 68, 73, 78, 80, 81, 85, 89, 91, 94, 96, 98, 101, 107, 119, 127, 136, 141, 142, 149, 150, 159, 170, 171, 180, 182, 182, 191, 194, 197, 199, 201, 204, 213, 218, 221, 226, 229, 233, 233, 242, 244, 245, 246, 247, 248, 255, 260, 262, 275, 278, 280, 289, 290, 293, 294, 300, 301, 305, 365, 365, 442, 454, 455, 460, 482, 482], "ζ = 1/2": [41, 42, 46, 51, 61, 66, 73, 75, 77, 78, 81, 86, 89, 92, 93, 93, 98, 98, 106, 127, 129, 137, 137, 143, 145, 153, 159, 169, 172, 179, 181, 184, 191, 193, 196, 197, 204, 204, 211, 216, 222, 227, 230, 232, 235, 240, 243, 246, 247, 249, 250, 253, 258, 261, 276, 277, 278, 286, 291, 293, 299, 299, 302, 304, 365, 366, 442, 452, 457, 460, 481, 482]}, "(0, 0, ζ)": {"ζ = 0": [0, 0, 0, 48, 65, 71, 71, 75, 79, 83, 83, 86, 88, 89, 90, 95, 99, 100, 110, 128, 130, 135, 143, 144, 150, 151, 155, 167, 170, 173, 182, 189, 194, 196, 200, 201, 206, 206, 208, 213, 222, 228, 230, 234, 236, 242, 244, 245, 246, 248, 249, 263, 264, 264, 268, 271, 278, 279, 284, 288, 297, 298, 303, 307, 365, 367, 441, 442, 455, 457, 484, 495], "ζ = 1/4*": [33, 36, 53, 62, 62, 65, 66, 69, 69, 72, 79, 84, 87, 89, 93, 97, 101, 106, 110, 123, 131, 134, 142, 146, 148, 151, 153, 161, 177, 179, 182, 192, 193, 196, 201, 202, 206, 209, 210, 212, 221, 223, 227, 229, 233, 238, 242, 244, 244, 251, 254, 259, 261, 265, 266, 270, 278, 282, 283, 294, 297, 298, 302, 302, 369, 370, 443, 444, 453, 454, 488, 496], "ζ = 1/2": [53, 53, 58, 58, 59, 59, 64, 64, 68, 68, 86, 86, 92, 92, 95, 95, 101, 101, 114, 114, 131, 131, 140, 140, 150, 150, 154, 154, 182, 182, 192, 192, 196, 196, 201, 201, 208, 208, 212, 212, 218, 218, 224, 224, 236, 236, 244, 244, 249, 249, 251, 251, 261, 261, 270, 270, 284, 284, 285, 285, 297, 297, 302, 302, 372, 372, 448, 448, 449, 449, 494, 494]}}, "density_of_states": {"bin_width_cm-1": 25, "percent_of_modes": [0, 2, 10, 11, 4, 6, 5, 9, 10, 11, 8, 9, 3, 0, 3, 0, 0, 3, 3, 3]}, "mean_frequency_cm-1": 207, "mean_frequency_by_element_cm-1": {"Tb": 99, "Fe": 136, "Al": 343, "S": 244}, "debye_temperature_of_the_mean_frequency_K": 396, "widest_gap_cm-1": 69, "branch_groups": [{"branches": 64, "range_cm-1": [0, 307], "kinetic_energy_percent": {"S": 59, "Tb": 28}}, {"branches": 2, "range_cm-1": [364, 372], "kinetic_energy_percent": {"S": 99}}, {"branches": 4, "range_cm-1": [441, 460], "kinetic_energy_percent": {"Al": 56, "S": 44}}, {"branches": 2, "range_cm-1": [479, 496], "kinetic_energy_percent": {"Al": 62, "S": 38}}], "zero_point_energy_meV_per_atom": 38.4, "vibrational_free_energy_meV_per_atom": {"50 K": 38, "100 K": 34, "200 K": 18, "298 K": -9, "600 K": -133, "1000 K": -356}, "vibrational_entropy_J_per_K_mol_atoms": {"50 K": 3.3, "100 K": 9.9, "200 K": 21.8, "298 K": 30.5, "600 K": 47.0, "1000 K": 59.5}, "isochoric_heat_capacity_J_per_K_mol_atoms": {"50 K": 6.1, "100 K": 13.5, "200 K": 20.3, "298 K": 22.6, "600 K": 24.3, "1000 K": 24.7}, "isochoric_specific_heat_at_298_K_J_per_g_K": 0.346, "mean_on_site_force_constant_N_per_m": {"Tb": 117, "Fe": 71, "Al": 221, "S": 126}, "rms_displacement_along_one_axis_at_298_K_Å": {"Tb": 0.093, "Fe": 0.107, "Al": 0.088, "S": 0.09}, "rms_displacement_along_one_axis_at_0_K_Å": {"Tb": 0.036, "Fe": 0.051, "Al": 0.05, "S": 0.051}, "rms_displacement_by_axis_at_298_K_Å": {"Tb": {"c": 0.092, "perpendicular to c": 0.093}, "Fe": {"c": 0.094, "perpendicular to c": 0.114}, "Al": {"c": 0.078, "perpendicular to c": 0.092}, "S": {"c": 0.09, "perpendicular to c": 0.09}}}, "ground_state": {"method": "r²SCAN", "program": "our DFT code", "energy_above_hull_meV_per_atom": 13, "magnetic_order_without_4f_moments": "antiferromagnetic", "kind_of_order_is_decided_in_this_method": false}, "notes_on_the_results": {"notes": ["The zone's boundary is listed only where a wave doubles the cell. The softest mode there has 77% of its kinetic energy on Tb and 20% on S, and moves the atoms mostly perpendicular to c. Tb moves furthest.", "The forces are those of its calculated antiferromagnetic order at 0 K.", "The remaining notes are on the crystal's structure and ground state.", "The crystal's relaxation moved far from the starting structure.", "The magnetic order is undecided, since the states that were compared may fill their orbitals differently.", "A distortion to a lower symmetry strains the crystal by up to 0.5% and shifts atoms by up to 0.04 Å, which is averaged out in the structure that is given.", "Without a U, the gap in r²SCAN of a compound with moments on an open d shell can be several times too narrow."]}, "run_times": {"this_property": ["Our DFT code, r²SCAN single point, 325 runs (spin-polarised): from 87 s (24 atoms, 128 k-points) to 7.8 min (48 atoms, 64 k-points) on 16 vCPUs (AMD EPYC), summing to 23 h.", "Our DFT code, PBEsol+U single point, 4 runs (spin-polarised): from 73 s (24 atoms, 90 k-points) to 5.7 min (48 atoms, 48 k-points) on 16 vCPUs (AMD EPYC), summing to 11 min.", "Our DFT code, PBEsol+U search for the lowest filling of the orbitals (48 atoms, 4 k-points, spin-polarised, light settings): 86 s on 16 vCPUs (AMD EPYC).", "Our DFT code, PBEsol+U relaxation (48 atoms, 12 k-points, spin-polarised, 7 steps): 7.7 min on 16 vCPUs (AMD EPYC).", "Our DFT code, PBEsol+U single point with band energies, 4 runs (24 atoms, 90 k-points, spin-polarised): from 93 s (bands at 30 k-points) to 2.3 min (bands at 108 k-points) on 16 vCPUs (AMD EPYC), summing to 7.5 min.", "Our DFT code, PBEsol+U DFPT permittivity and Born charges with their ground state (24 atoms, 36 k-points, 288-point k-mesh for the field's response in a reduced basis, spin-polarised): 9.3 min on 32 vCPUs (Intel Xeon).", "phonopy, phonon spectrum and thermal properties from given force constants (24 atoms): 6 s on 4 vCPUs (AMD EPYC).", "phonopy, phonon density of states from given force constants (24 atoms): 3 s on 4 vCPUs (AMD EPYC).", "phonopy, phonon dispersion from given force constants (24 atoms): 2 s on 4 vCPUs (AMD EPYC).", "Together these used 379 vCPU-hours."]}}